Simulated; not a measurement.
{"material": "Pd(001) on Mo₂C(110) (ζ-Fe₂N structure)", "family": "metal films on conducting carbides and nitrides", "design": {"metal": "Pd(001)", "substrate": "Mo2C(110)"}, "interface": "Pd(001) on Mo₂C(110) (ζ-Fe₂N structure)", "metal_structure": "fcc", "model": "A clean film on a clean face, at 0 K. It is strained to a common cell with at least six of its atoms to a layer, and never to a smaller one or a multiple of that, even where the two lattices match, so it usually meets the face at many different sites. The work of adhesion is the work to part them, or twice the metal's surface energy if that is less. The contact angle follows from it by the Young–Dupré equation.", "method": "r²SCAN+rVV10 with PAW at 450 eV, in the DFT code. The learned potential PET-MAD searched for the face's reconstruction and the film's placing, and DFT relaxed the lowest that it found, with the ceramic's lower half held and the film's outer layers rigid. There is no dipole correction. Each material's crystal and surface energy, and an insulator's band edges, were calculated once beforehand, and aren't among this design's timed runs.", "check_against_measurements": {"summary": "The work of adhesion was compared with published wetting, mostly read at second hand (Samsonov 1980, Xiao 1996, Nicholas 1998, Frage 2002, and others). Nearly all is of liquid drops, whose works were divided by 0.78, the median ratio of the liquids' measured tensions to the calculated surface energies. Only six pairs on these crystals were scored, too few for a verdict. Changes between Ag, Cu, Co and Ni on TiN were 0.89 J/m² off, against 1.68 for predicting none. The one change of substrate was 2.7 J/m² off, against a single doubtful angle for Co on ZrN, so the least change is supported only for a change of metal. On TiN and TiC, Ag, Cu, Co and Sn came out 0.5 to 1.2 J/m² too high. Pairs that reacted in the laboratory or were disputed were left out, though some are allowed here, such as Co on TiC. The angle was not scored, and the height is unchecked. Those six are all on the rock salt structure. Two that were found later, Cu on Mo₂C and Ag on Ti₂SnC, were missed by 0.1 and 0.2 J/m². The second was calculated to wet fully, so its value is just twice silver's surface energy. The other structures are unchecked, as are films of Sb, Bi and compounds.", "properties": {"work of adhesion": {"bar": "missed, with an error in a change of 1.30 J/m² where at most 0.45 was allowed, on 4 independent changes where 8 were needed", "least_change_taken_as_resolved": "1.5 J/m²"}}}, "caution": "Some of these results are doubtful; see the notes after them.", "work_of_adhesion_J_per_m2": 4.2, "work_to_part_J_per_m2": 4.2, "work_to_part_before_sides_relax_J_per_m2": 5.49, "work_to_part_by_PET_MAD_J_per_m2": 3.43, "given_back_as_sides_relax_J_per_m2": {"film": 1.03, "ceramic": 0.26}, "contact_angle_degrees": 0, "metal_surface_energy_J_per_m2": 2.1, "ceramic_surface_energy_mean_of_both_faces_J_per_m2": 3.33, "first_layer_above_highest_ceramic_atom_angstrom": 1.46, "first_layer_to_nearest_ceramic_atom": {"Pd–Mo": {"least_angstrom": 2.39, "mean_angstrom": 2.67, "film_atoms": 16, "film_atoms_near_the_least": 10, "near_means_within_angstrom": 0.35}, "Pd–C": {"least_angstrom": 2.09, "mean_angstrom": 2.91, "film_atoms": 16, "film_atoms_near_the_least": 6, "near_means_within_angstrom": 0.35}}, "in_the_top_angstrom_of_a_cell_of_the_bare_face": "4 Mo and 2 C", "area_angstrom2": 119.5, "film_principal_strains": [0.0017, -0.0153], "angle_as_laid_between_film_shortest_in_plane_bond_and_face_shortest_repeat_degrees": 44.5, "k_mesh": [3, 2, 1], "crystals": ["Mo₂C is indexed in Pbcn, with a = 4.718 Å, b = 6.040 Å, c = 5.197 Å, as DFT relaxed it. It started from the Materials Project's entry mp-1552, which PET-MAD relaxed first."], "structure_relaxed_by_PET_MAD": {"cell_angstrom": [[-7.664, 0.0, 0.0], [0.0, -15.592, 0.0], [0.0, 0.0, 28.769]], "elements": ["Mo", "Mo", "Mo", "Mo", "Mo", "Mo", "Mo", "Mo", "Mo", "Mo", "Mo", "Mo", "C", "C", "C", "C", "C", "C", "C", "C", "C", "C", "C", "C", "Mo", "Mo", "Mo", "Mo", "Mo", "Mo", "Mo", "Mo", "Mo", "Mo", "Mo", "Mo", "Mo", "Mo", "Mo", "Mo", "Mo", "Mo", "Mo", "Mo", "Mo", "Mo", "Mo", "Mo", "C", "C", "C", "C", "C", "C", "C", "C", "C", "C", "C", "C", "Mo", "Mo", "Mo", "Mo", "Mo", "Mo", "Mo", "Mo", "Mo", "Mo", "Mo", "Mo", "Mo", "Mo", "Mo", "Mo", "Mo", "Mo", "Mo", "Mo", "Mo", "Mo", "Mo", "Mo", "C", "C", "C", "C", "C", "C", "C", "C", "C", "C", "C", "C", "Mo", "Mo", "Mo", "Mo", "Mo", "Mo", "Mo", "Mo", "Mo", "Mo", "Mo", "Mo", "Pd", "Pd", "Pd", "Pd", "Pd", "Pd", "Pd", "Pd", "Pd", "Pd", "Pd", "Pd", "Pd", "Pd", "Pd", "Pd", "Pd", "Pd", "Pd", "Pd", "Pd", "Pd", "Pd", "Pd", "Pd", "Pd", "Pd", "Pd", "Pd", "Pd", "Pd", "Pd", "Pd", "Pd", "Pd", "Pd", "Pd", "Pd", "Pd", "Pd", "Pd", "Pd", "Pd", "Pd", "Pd", "Pd", "Pd", "Pd", "Pd", "Pd", "Pd", "Pd", "Pd", "Pd", "Pd", "Pd", "Pd", "Pd", "Pd", "Pd", "Pd", "Pd", "Pd", "Pd"], "positions_angstrom": [[-3.366, -8.186, 5.5], [-3.366, -2.988, 5.5], [-3.366, -13.383, 5.5], [-7.199, -10.007, 5.5], [-7.199, -4.809, 5.5], [-7.199, -15.204, 5.5], [-0.824, -7.283, 6.356], [-0.824, -2.085, 6.356], [-0.824, -12.48, 6.356], [-4.656, -5.712, 6.356], [-4.656, -0.514, 6.356], [-4.656, -10.909, 6.356], [-2.696, -6.386, 5.951], [-2.696, -1.188, 5.951], [-2.696, -11.583, 5.951], [-6.528, -6.607, 5.952], [-6.528, -1.41, 5.952], [-6.528, -11.805, 5.952], [-0.053, -9.089, 7.166], [-0.053, -3.892, 7.166], [-0.053, -14.287, 7.166], [-3.885, -9.102, 7.166], [-3.885, -3.905, 7.166], [-3.885, -14.3, 7.166], [-1.97, -10.02, 7.127], [-1.97, -4.823, 7.127], [-1.97, -15.218, 7.127], [-5.802, -8.171, 7.127], [-5.802, -2.974, 7.127], [-5.802, -13.369, 7.127], [-6.932, -5.63, 8.102], [-6.932, -0.432, 8.102], [-6.932, -10.827, 8.102], [-3.101, -7.365, 8.102], [-3.101, -2.167, 8.102], [-3.101, -12.562, 8.102], [-0.57, -8.189, 8.992], [-0.57, -2.992, 8.992], [-0.57, -13.386, 8.992], [-4.404, -10.002, 8.992], [-4.404, -4.805, 8.992], [-4.404, -15.2, 8.992], [-5.556, -7.382, 9.909], [-5.556, -2.185, 9.909], [-5.556, -12.58, 9.909], [-1.724, -5.612, 9.909], [-1.724, -0.414, 9.909], [-1.724, -10.809, 9.909], [-7.485, -6.497, 9.95], [-7.485, -1.299, 9.95], [-7.485, -11.694, 9.95], [-3.652, -6.497, 9.95], [-3.652, -1.299, 9.95], [-3.652, -11.694, 9.95], [-4.814, -9.093, 10.858], [-4.813, -3.893, 10.852], [-4.825, -14.298, 10.863], [-0.981, -9.1, 10.852], [-0.98, -3.902, 10.859], [-0.992, -14.288, 10.863], [-6.732, -9.99, 10.894], [-6.736, -4.795, 10.904], [-6.749, -15.193, 10.923], [-2.904, -8.201, 10.902], [-2.899, -3.006, 10.89], [-2.916, -13.394, 10.92], [-4.046, -5.575, 11.805], [-4.065, -0.403, 11.82], [-4.085, -10.791, 11.823], [-0.215, -7.418, 11.805], [-0.253, -2.203, 11.824], [-0.236, -12.589, 11.822], [-5.289, -8.212, 12.729], [-5.301, -3.008, 12.713], [-5.322, -13.43, 12.717], [-1.472, -9.981, 12.717], [-1.464, -4.78, 12.731], [-1.493, -15.155, 12.72], [-6.427, -5.563, 13.617], [-6.49, -0.387, 13.667], [-6.441, -10.775, 13.688], [-2.598, -7.428, 13.619], [-2.609, -2.22, 13.686], [-2.659, -12.604, 13.67], [-4.506, -6.47, 13.634], [-4.558, -1.287, 13.672], [-4.534, -11.655, 13.675], [-0.674, -6.52, 13.632], [-0.7, -1.337, 13.674], [-0.728, -11.702, 13.672], [-1.869, -9.011, 14.662], [-1.849, -3.868, 14.764], [-1.983, -14.15, 14.848], [-5.686, -9.126, 14.763], [-5.696, -3.972, 14.648], [-5.817, -14.429, 14.841], [-7.584, -8.25, 14.565], [-7.573, -3.097, 14.577], [-7.673, -13.469, 14.531], [-3.743, -9.892, 14.577], [-3.749, -4.743, 14.58], [-3.84, -15.112, 14.536], [-1.086, -5.626, 15.422], [-1.314, -0.366, 15.366], [-1.105, -10.704, 15.43], [-4.928, -7.367, 15.42], [-4.927, -2.286, 15.43], [-5.145, -12.624, 15.369], [-10.179, -2.796, 16.562], [-8.592, -0.683, 17.665], [-10.506, -6.366, 17.114], [-8.225, -4.407, 17.487], [-6.576, -2.337, 17.306], [-11.786, -0.578, 17.196], [-10.401, -10.606, 17.321], [-8.629, -8.434, 17.136], [-6.646, -6.589, 17.13], [-12.464, -4.504, 17.151], [-10.25, -13.886, 16.91], [-7.96, -12.404, 17.198], [-6.358, -10.178, 16.568], [-12.073, -8.556, 17.499], [-6.413, -14.69, 16.908], [-12.408, -12.273, 17.66], [-12.214, -2.563, 19.19], [-10.386, -0.625, 19.458], [-12.27, -6.5, 19.281], [-10.395, -4.514, 19.225], [-8.439, -2.618, 19.427], [-6.441, -0.599, 19.339], [-12.275, -10.346, 19.432], [-10.252, -8.432, 19.355], [-8.45, -6.458, 19.273], [-6.424, -4.539, 19.358], [-12.231, -14.311, 19.287], [-10.268, -12.363, 19.338], [-8.37, -10.398, 19.18], [-6.567, -8.438, 19.232], [-8.395, -14.242, 19.293], [-6.548, -12.335, 19.451], [-10.338, -2.583, 21.323], [-8.422, -0.634, 21.323], [-10.338, -6.481, 21.323], [-8.422, -4.532, 21.323], [-6.506, -2.583, 21.323], [-12.254, -0.634, 21.323], [-10.338, -10.379, 21.323], [-8.422, -8.43, 21.323], [-6.506, -6.481, 21.323], [-12.254, -4.532, 21.323], [-10.338, -14.277, 21.323], [-8.422, -12.328, 21.323], [-6.506, -10.379, 21.323], [-12.254, -8.43, 21.323], [-6.506, -14.277, 21.323], [-12.254, -12.328, 21.323], [-12.254, -2.583, 23.269], [-10.338, -0.634, 23.269], [-12.254, -6.481, 23.269], [-10.338, -4.532, 23.269], [-8.422, -2.583, 23.269], [-6.506, -0.634, 23.269], [-12.254, -10.379, 23.269], [-10.338, -8.43, 23.269], [-8.422, -6.481, 23.269], [-6.506, -4.532, 23.269], [-12.254, -14.277, 23.269], [-10.338, -12.328, 23.269], [-8.422, -10.379, 23.269], [-6.506, -8.43, 23.269], [-8.422, -14.277, 23.269], [-6.506, -12.328, 23.269]]}, "structure_relaxed_by_DFT": {"cell_angstrom": [[-7.664, 0.0, 0.0], [0.0, -15.592, 0.0], [0.0, 0.0, 28.769]], "elements": ["Mo", "Mo", "Mo", "Mo", "Mo", "Mo", "Mo", "Mo", "Mo", "Mo", "Mo", "Mo", "C", "C", "C", "C", "C", "C", "C", "C", "C", "C", "C", "C", "Mo", "Mo", "Mo", "Mo", "Mo", "Mo", "Mo", "Mo", "Mo", "Mo", "Mo", "Mo", "Mo", "Mo", "Mo", "Mo", "Mo", "Mo", "Mo", "Mo", "Mo", "Mo", "Mo", "Mo", "C", "C", "C", "C", "C", "C", "C", "C", "C", "C", "C", "C", "Mo", "Mo", "Mo", "Mo", "Mo", "Mo", "Mo", "Mo", "Mo", "Mo", "Mo", "Mo", "Mo", "Mo", "Mo", "Mo", "Mo", "Mo", "Mo", "Mo", "Mo", "Mo", "Mo", "Mo", "C", "C", "C", "C", "C", "C", "C", "C", "C", "C", "C", "C", "Mo", "Mo", "Mo", "Mo", "Mo", "Mo", "Mo", "Mo", "Mo", "Mo", "Mo", "Mo", "Pd", "Pd", "Pd", "Pd", "Pd", "Pd", "Pd", "Pd", "Pd", "Pd", "Pd", "Pd", "Pd", "Pd", "Pd", "Pd", "Pd", "Pd", "Pd", "Pd", "Pd", "Pd", "Pd", "Pd", "Pd", "Pd", "Pd", "Pd", "Pd", "Pd", "Pd", "Pd", "Pd", "Pd", "Pd", "Pd", "Pd", "Pd", "Pd", "Pd", "Pd", "Pd", "Pd", "Pd", "Pd", "Pd", "Pd", "Pd", "Pd", "Pd", "Pd", "Pd", "Pd", "Pd", "Pd", "Pd", "Pd", "Pd", "Pd", "Pd", "Pd", "Pd", "Pd", "Pd"], "positions_angstrom": [[-3.366, -8.186, 5.5], [-3.366, -2.988, 5.5], [-3.366, -13.383, 5.5], [-7.199, -10.007, 5.5], [-7.199, -4.809, 5.5], [-7.199, -15.204, 5.5], [-0.824, -7.283, 6.356], [-0.824, -2.085, 6.356], [-0.824, -12.48, 6.356], [-4.656, -5.712, 6.356], [-4.656, -0.514, 6.356], [-4.656, -10.909, 6.356], [-2.696, -6.386, 5.951], [-2.696, -1.188, 5.951], [-2.696, -11.583, 5.951], [-6.528, -6.607, 5.952], [-6.528, -1.41, 5.952], [-6.528, -11.805, 5.952], [-0.053, -9.089, 7.166], [-0.053, -3.892, 7.166], [-0.053, -14.287, 7.166], [-3.885, -9.102, 7.166], [-3.885, -3.905, 7.166], [-3.885, -14.3, 7.166], [-1.97, -10.02, 7.127], [-1.97, -4.823, 7.127], [-1.97, -15.218, 7.127], [-5.802, -8.171, 7.127], [-5.802, -2.974, 7.127], [-5.802, -13.369, 7.127], [-6.932, -5.63, 8.102], [-6.932, -0.432, 8.102], [-6.932, -10.827, 8.102], [-3.101, -7.365, 8.102], [-3.101, -2.167, 8.102], [-3.101, -12.562, 8.102], [-0.57, -8.189, 8.992], [-0.57, -2.992, 8.992], [-0.57, -13.386, 8.992], [-4.404, -10.002, 8.992], [-4.404, -4.805, 8.992], [-4.404, -15.2, 8.992], [-5.556, -7.382, 9.909], [-5.556, -2.185, 9.909], [-5.556, -12.58, 9.909], [-1.724, -5.612, 9.909], [-1.724, -0.414, 9.909], [-1.724, -10.809, 9.909], [-7.485, -6.497, 9.95], [-7.485, -1.299, 9.95], [-7.485, -11.694, 9.95], [-3.652, -6.497, 9.95], [-3.652, -1.299, 9.95], [-3.652, -11.694, 9.95], [-4.812, -9.099, 10.864], [-4.814, -3.898, 10.868], [-4.814, -14.302, 10.861], [-0.982, -9.096, 10.868], [-0.979, -3.895, 10.864], [-0.982, -14.285, 10.861], [-6.744, -9.98, 10.88], [-6.745, -4.78, 10.884], [-6.751, -15.174, 10.884], [-2.913, -8.214, 10.883], [-2.912, -3.014, 10.879], [-2.918, -13.413, 10.884], [-4.06, -5.592, 11.812], [-4.098, -0.421, 11.818], [-4.082, -10.806, 11.808], [-0.228, -7.403, 11.811], [-0.25, -2.188, 11.808], [-0.264, -12.574, 11.818], [-5.328, -8.183, 12.705], [-5.333, -2.991, 12.715], [-5.334, -13.384, 12.683], [-1.499, -10.005, 12.713], [-1.496, -4.811, 12.703], [-1.502, -15.202, 12.684], [-6.486, -5.562, 13.652], [-6.498, -0.416, 13.684], [-6.498, -10.763, 13.669], [-2.654, -7.429, 13.655], [-2.667, -2.231, 13.665], [-2.665, -12.58, 13.683], [-4.56, -6.466, 13.63], [-4.584, -1.312, 13.714], [-4.581, -11.655, 13.661], [-0.726, -6.529, 13.63], [-0.75, -1.338, 13.662], [-0.75, -11.684, 13.714], [-1.916, -9.087, 14.681], [-1.93, -3.88, 14.721], [-1.936, -14.232, 14.711], [-5.761, -9.112, 14.723], [-5.748, -3.91, 14.689], [-5.768, -14.356, 14.71], [-7.649, -8.244, 14.579], [-7.664, -3.082, 14.531], [-7.663, -13.477, 14.451], [-3.833, -9.912, 14.532], [-3.817, -4.751, 14.576], [-3.831, -15.11, 14.449], [-1.213, -5.648, 15.419], [-1.334, -0.41, 15.401], [-1.244, -10.806, 15.554], [-5.045, -7.344, 15.423], [-5.081, -2.186, 15.555], [-5.159, -12.589, 15.4], [-10.196, -2.699, 16.493], [-8.85, -0.448, 17.791], [-11.032, -5.896, 17.088], [-8.598, -4.661, 17.633], [-7.246, -2.397, 17.066], [-11.495, -0.235, 17.019], [-11.074, -10.602, 17.065], [-9.74, -8.177, 16.56], [-7.201, -7.099, 17.087], [-13.562, -4.812, 16.568], [-10.317, -13.264, 16.486], [-7.664, -12.762, 17.018], [-6.364, -10.294, 16.495], [-12.426, -8.338, 17.63], [-6.478, -15.317, 16.49], [-12.685, -12.54, 17.792], [-12.428, -2.592, 18.248], [-10.758, -0.793, 19.447], [-12.6, -6.414, 19.327], [-10.746, -4.427, 19.294], [-8.735, -2.612, 19.357], [-6.657, -0.759, 19.235], [-12.567, -10.381, 19.358], [-10.435, -8.618, 19.264], [-8.768, -6.581, 19.33], [-6.604, -4.378, 19.266], [-12.535, -14.453, 19.348], [-10.489, -12.233, 19.234], [-8.595, -10.401, 18.244], [-6.914, -8.568, 19.293], [-8.704, -14.132, 19.35], [-6.927, -12.201, 19.447], [-10.649, -2.599, 21.281], [-8.733, -0.65, 21.281], [-10.649, -6.497, 21.281], [-8.733, -4.548, 21.281], [-6.816, -2.599, 21.281], [-12.565, -0.65, 21.281], [-10.649, -10.395, 21.281], [-8.733, -8.446, 21.281], [-6.816, -6.497, 21.281], [-12.565, -4.548, 21.281], [-10.649, -14.293, 21.281], [-8.733, -12.344, 21.281], [-6.816, -10.395, 21.281], [-12.565, -8.446, 21.281], [-6.816, -14.293, 21.281], [-12.565, -12.344, 21.281], [-12.565, -2.599, 23.227], [-10.649, -0.65, 23.227], [-12.565, -6.497, 23.227], [-10.649, -4.548, 23.227], [-8.733, -2.599, 23.227], [-6.816, -0.65, 23.227], [-12.565, -10.395, 23.227], [-10.649, -8.446, 23.227], [-8.733, -6.497, 23.227], [-6.816, -4.548, 23.227], [-12.565, -14.293, 23.227], [-10.649, -12.344, 23.227], [-8.733, -10.395, 23.227], [-6.816, -8.446, 23.227], [-8.733, -14.293, 23.227], [-6.816, -12.344, 23.227]]}, "notes_on_the_results": {"warnings": ["The first layer's atoms have moved sideways against one another by 0.8 Å in rms, so that layer has turned or rearranged under the rest of the film, and the results are for that structure. In PET-MAD this placing takes 3.43 J/m² to part, against a median of 3.41 for all 16.", "The ceramic's top, from which the height is taken, is at its highest Mo, and 0.25 Å above the bare face's. Of the atoms in its outer 1 Å, 6 of 12 Mo have risen by 0.11 to 0.25 Å and 6 of 6 C have sunk by 0.14 to 0.18 Å. The rest have kept their heights within 0.1 Å."]}, "run_times": ["search of a film's placings with PET-MAD (172 atoms): 115 s on 16 vCPUs (AMD EPYC).", "r²SCAN+rVV10 relaxation of a slab, 7 runs (64 to 172 atoms): 97 to 4,835 s each on 16 vCPUs (AMD EPYC, Intel Xeon)."]}